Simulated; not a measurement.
{"formula": "Zr2Ta3Ge4", "space_group": "P2_1/c", "property": "electric field gradients and quadrupole couplings", "method": {"name": "r²SCAN", "program": "dft", "known_error": "In our tests on 74 crystals, 83 quadrupole couplings of various elements lay typically 10% from the measured ones, and within 25% four times in five, though small ones can be far off."}, "notes": ["The gradients are for atoms at rest. Vzz is the tensor's principal value of largest size. A coupling is the size of eQVzz/h, for the isotope's tabulated quadrupole moment Q (Stone, IAEA, INDC(NDS)-0833, 2021). A site's number counts its element's sites in the structure's order.", "Spin–orbit coupling is left out, which can move the gradients at and beside Ta. In our tests it moved some heavy elements' by next to nothing, and Bi's in Bi₂Se₃ by over half."], "caution": "Some of these results are doubtful; see the notes after them.", "structure": {"cell": {"a": 6.974, "b": 6.968, "c": 6.855, "beta": 109.94}, "sites": [["Zr", "4e", 0.3143, 0.17, 0.4473], ["Ta", "2a", 0, 0, 0], ["Ta", "4e", 0.249, 0.6733, 0.2557], ["Ge", "4e", 0.0111, 0.1318, 0.6345], ["Ge", "4e", 0.4206, 0.5353, 0.6525]], "relaxed_in": "r²SCAN", "starting_structure": "a calculated one from the Alexandria database"}, "values": {"sites": {"Zr": {"Vzz_1e21_V_per_m2": 3.11, "asymmetry": 0.37, "isotope": "91Zr", "quadrupole_coupling_size_MHz": 13.3, "highest_NQR_line_MHz": 3.87}, "Ta1": {"Vzz_1e21_V_per_m2": 12.3, "asymmetry": 0.31, "isotope": "181Ta", "quadrupole_coupling_size_MHz": 940, "highest_NQR_line_MHz": 200}, "Ta2": {"Vzz_1e21_V_per_m2": 10.5, "asymmetry": 0.49, "isotope": "181Ta", "quadrupole_coupling_size_MHz": 804, "highest_NQR_line_MHz": 168}, "Ge1": {"Vzz_1e21_V_per_m2": 8.23, "asymmetry": 0.57, "Vzz_axis": "at 23° to its shortest bond (to Ge)", "isotope": "73Ge", "quadrupole_coupling_size_MHz": 39.0, "highest_NQR_line_MHz": 6.33}, "Ge2": {"Vzz_1e21_V_per_m2": -8.2, "asymmetry": 0.82, "Vzz_axis": "at 35° to its shortest bond (to Ta)", "isotope": "73Ge", "quadrupole_coupling_size_MHz": 38.9, "highest_NQR_line_MHz": 6.11}}}, "ground_state": {"method": "r²SCAN", "program": "dft", "energy_above_hull_meV_per_atom": 0, "magnetic_order": "none"}, "notes_on_the_results": {"notes": ["By Löwdin's projections, Ge1's p orbital along the axis of Vzz holds 0.93 electrons, and the two across it 1.07 each on average; Ge2's p orbital along the axis of Vzz holds 1.10 electrons, and the two across it 1.00 each on average. These counts move charge from anions to cations, so they compare only between sites with like neighbours, and to about 0.03 electron. In our tests an imbalance of under 0.2 electron followed the gradient poorly.", "At Zr, Ta1 and Ta2, a coarser mesh of k-points may change the gradient by up to a quarter, or by 0.04 × 10²¹ V/m² where it is small.", "Where the asymmetry is near 1, Vzz's sign and axis say little."]}, "run_times": {"this_property": ["r²SCAN single point with electric field gradients, 2 runs (18 atoms): 17 s (280 k-points) and 35 s (576 k-points) on 16 vCPUs (AMD EPYC).", "r²SCAN single point (18 atoms, 280 k-points): 30 s on 16 vCPUs (AMD EPYC).", "Together these used 22 vCPU-minutes."]}}